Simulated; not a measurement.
{"material": "amorphous Zn₀.₈Sr₀.₂O₁ on GaN", "family": "amorphous insulators on GaN and silicon carbide", "design": {"channel": "GaN", "host": "Zn", "guest": "Sr", "share": 0.2, "nitrogen": 0}, "what": "one periodic stack of amorphous Zn₀.₈Sr₀.₂O₁ and GaN(0001), with two interfaces", "formula": "Ga120Sr14Zn56H18N120O79", "method": "Quenched from the melt with the learned potential PET-MAD, and partly relaxed in r²SCAN with the channel's inner planes held. The barriers use this stack's line-up, HSE06 edges for the channel, and dielectric-dependent PBE0 edges for the vibrating glass. The channel is two mirrored halves, whose backs are capped with hydrogen and face each other across a gap.", "check_against_measurements": {"summary": "Barriers for holes were compared with 18 photoemission values from three groups, mostly of simple oxides on GaN. A change of insulator within one group's values was 0.63 eV off, against 1.03 eV for predicting no change, but among the metal oxides alone it was hardly better than predicting no change. Barriers for electrons failed the same check (1.6 eV off, no better than no change), and oxynitrides, the interface's own dipole and the other properties are unchecked.", "properties": {"barrier for holes": {"bar": "missed, with an error in a change of 0.63 eV, where 0.5 was allowed and predicting no change gives 1.03", "least_change_taken_as_resolved": "0.65 eV"}}, "failed": {"barrier for electrons": "an error in a change of 1.63 eV, against a bar of 0.50 and 1.60 for predicting no change"}}, "known_limit": "Against 12 measured cases on GaN and SiC, ten of this method's conduction edges were within about 0.8 eV, as often high as low. MgO's was about 3 eV too low, and that of an oxide of Al and Ti 1.5 eV too high. So a change in the barrier for electrons between insulators was no better than predicting none.", "caveats": ["By our own rule, a cell is partly crystallised if its cations' strongest Bragg peak is over half a perfect crystal's. Glassy ones have 0.15 to 0.4 of it, and some lie between.", "The hybrid's gaps of these glasses can miss those of real films by about 2 eV either way. Silica's is 9.9 eV against a measured 8.9 (Afanas'ev and Stesmans, 2000), and MgO's barriers on GaN are 2.3 eV for holes and 0.1 for electrons, against a measured 1.2 and 2.8 (Supardan and colleagues, 2019)."], "against_photoemission": "This very pair wasn't compared. In the check's ZnO on GaN, the barrier for holes is 0.71 eV below one group's measured value. This design may miss by another amount.", "quench_ps": 13.8, "partly_crystallised": false, "strongest_bragg_peak_of_the_cations": 0.294, "barriers_ev": {"electrons": -0.67, "holes": 1.015}, "r2scan_gap_at_one_k_point_ev": 1.728, "largest_force_left_ev_angstrom": 0.135, "structure_from_learned_potential": {"lattice_angstrom": [[9.567, 5.524, 0.0], [-9.567, 5.524, 0.0], [0.0, 0.0, 51.627]], "sites_fractional": [["Ga", 0.0021, 0.4976, 0.5444], ["Ga", 0.1678, 0.8319, 0.5432], ["Ga", 0.0034, 0.0029, 0.5443], ["Ga", 0.1654, 0.3341, 0.5406], ["Ga", 0.3379, 0.6653, 0.5439], ["Ga", 0.3375, 0.1691, 0.5417], ["Ga", 0.5023, 0.4997, 0.5439], ["Ga", 0.6722, 0.8325, 0.544], ["Ga", 0.5012, 0.998, 0.5429], ["Ga", 0.6679, 0.3328, 0.5451], ["Ga", 0.8358, 0.6652, 0.544], ["Ga", 0.8323, 0.1646, 0.5441], ["N", 0.17, 0.6654, 0.5317], ["N", 0.334, 0.998, 0.5308], ["N", 0.1686, 0.1667, 0.5302], ["N", 0.3371, 0.5012, 0.5306], ["N", 0.5031, 0.832, 0.5314], ["N", 0.5052, 0.3358, 0.5309], ["N", 0.67, 0.6648, 0.5312], ["N", 0.8365, 0.9999, 0.5313], ["N", 0.6652, 0.1663, 0.5312], ["N", 0.8354, 0.4987, 0.5319], ["N", 0.0013, 0.8332, 0.5316], ["N", 0.9966, 0.3321, 0.5303], ["Ga", 0.167, 0.666, 0.4936], ["Ga", 0.3335, 0.9995, 0.4931], ["Ga", 0.1664, 0.166, 0.4928], ["Ga", 0.3346, 0.5007, 0.493], ["Ga", 0.5005, 0.833, 0.4934], ["Ga", 0.5015, 0.3343, 0.4933], ["Ga", 0.6672, 0.6664, 0.4935], ["Ga", 0.8339, 0.0001, 0.4936], ["Ga", 0.6667, 0.1672, 0.4935], ["Ga", 0.8334, 0.4996, 0.4938], ["Ga", 0.9998, 0.8334, 0.4936], ["Ga", 0.9987, 0.3332, 0.493], ["N", 0.0, 0.5, 0.4808], ["N", 0.1667, 0.8333, 0.4808], ["N", 0.0, 0.0, 0.4808], ["N", 0.1667, 0.3333, 0.4808], ["N", 0.3333, 0.6667, 0.4808], ["N", 0.3333, 0.1667, 0.4808], ["N", 0.5, 0.5, 0.4808], ["N", 0.6667, 0.8333, 0.4808], ["N", 0.5, 0.0, 0.4808], ["N", 0.6667, 0.3333, 0.4808], ["N", 0.8333, 0.6667, 0.4808], ["N", 0.8333, 0.1667, 0.4808], ["Ga", 0.0, 0.5, 0.4429], ["Ga", 0.1667, 0.8333, 0.4429], ["Ga", 0.0, 0.0, 0.4429], ["Ga", 0.1667, 0.3333, 0.4429], ["Ga", 0.3333, 0.6667, 0.4429], ["Ga", 0.3333, 0.1667, 0.4429], ["Ga", 0.5, 0.5, 0.4429], ["Ga", 0.6667, 0.8333, 0.4429], ["Ga", 0.5, 0.0, 0.4429], ["Ga", 0.6667, 0.3333, 0.4429], ["Ga", 0.8333, 0.6667, 0.4429], ["Ga", 0.8333, 0.1667, 0.4429], ["N", 0.1667, 0.6667, 0.4305], ["N", 0.3333, 1.0, 0.4305], ["N", 0.1667, 0.1667, 0.4305], ["N", 0.3333, 0.5, 0.4305], ["N", 0.5, 0.8333, 0.4305], ["N", 0.5, 0.3333, 0.4305], ["N", 0.6667, 0.6667, 0.4305], ["N", 0.8333, 1.0, 0.4305], ["N", 0.6667, 0.1667, 0.4305], ["N", 0.8333, 0.5, 0.4305], ["N", 0.0, 0.8333, 0.4305], ["N", 1.0, 0.3333, 0.4305], ["Ga", 0.1667, 0.6667, 0.3925], ["Ga", 0.3333, 1.0, 0.3925], ["Ga", 0.1667, 0.1667, 0.3925], ["Ga", 0.3333, 0.5, 0.3925], ["Ga", 0.5, 0.8333, 0.3925], ["Ga", 0.5, 0.3333, 0.3925], ["Ga", 0.6667, 0.6667, 0.3925], ["Ga", 0.8333, 1.0, 0.3925], ["Ga", 0.6667, 0.1667, 0.3925], ["Ga", 0.8333, 0.5, 0.3925], ["Ga", 0.0, 0.8333, 0.3925], ["Ga", 1.0, 0.3333, 0.3925], ["N", 0.0, 0.5, 0.3802], ["N", 0.1667, 0.8333, 0.3802], ["N", 0.0, 0.0, 0.3802], ["N", 0.1667, 0.3333, 0.3802], ["N", 0.3333, 0.6667, 0.3802], ["N", 0.3333, 0.1667, 0.3802], ["N", 0.5, 0.5, 0.3802], ["N", 0.6667, 0.8333, 0.3802], ["N", 0.5, 0.0, 0.3802], ["N", 0.6667, 0.3333, 0.3802], ["N", 0.8333, 0.6667, 0.3802], ["N", 0.8333, 0.1667, 0.3802], ["Ga", 0.0, 0.5, 0.3422], ["Ga", 0.1667, 0.8333, 0.3422], ["Ga", 0.0, 0.0, 0.3422], ["Ga", 0.1667, 0.3333, 0.3422], ["Ga", 0.3333, 0.6667, 0.3422], ["Ga", 0.3333, 0.1667, 0.3422], ["Ga", 0.5, 0.5, 0.3422], ["Ga", 0.6667, 0.8333, 0.3422], ["Ga", 0.5, 0.0, 0.3422], ["Ga", 0.6667, 0.3333, 0.3422], ["Ga", 0.8333, 0.6667, 0.3422], ["Ga", 0.8333, 0.1667, 0.3422], ["N", 0.1667, 0.6667, 0.3298], ["N", 0.3333, 1.0, 0.3298], ["N", 0.1667, 0.1667, 0.3298], ["N", 0.3333, 0.5, 0.3298], ["N", 0.5, 0.8333, 0.3298], ["N", 0.5, 0.3333, 0.3298], ["N", 0.6667, 0.6667, 0.3298], ["N", 0.8333, 1.0, 0.3298], ["N", 0.6667, 0.1667, 0.3298], ["N", 0.8333, 0.5, 0.3298], ["N", 0.0, 0.8333, 0.3298], ["N", 1.0, 0.3333, 0.3298], ["H", 0.3333, 1.0, 0.3101], ["H", 0.1667, 0.1667, 0.3101], ["H", 0.3333, 0.5, 0.3101], ["H", 0.5, 0.8333, 0.3101], ["H", 0.6667, 0.6667, 0.3101], ["H", 0.6667, 0.1667, 0.3101], ["H", 0.8333, 0.5, 0.3101], ["H", 0.0, 0.8333, 0.3101], ["H", 1.0, 0.3333, 0.3101], ["Ga", 0.0, 0.5005, 0.9999], ["Ga", 0.1669, 0.8367, 0.9999], ["Ga", 0.9958, 0.0003, 0.9997], ["Ga", 0.1635, 0.333, 0.0003], ["Ga", 0.3353, 0.6684, 0.0004], ["Ga", 0.3334, 0.1689, 0.0006], ["Ga", 0.4979, 0.499, 0.9994], ["Ga", 0.6641, 0.8317, 0.9987], ["Ga", 0.5045, 0.0039, 0.001], ["Ga", 0.666, 0.337, 0.0011], ["Ga", 0.8331, 0.6677, 0.9993], ["Ga", 0.8326, 0.171, 0.0003], ["N", 0.1669, 0.669, 0.0121], ["N", 0.3342, 0.0016, 0.0125], ["N", 0.1639, 0.1659, 0.0123], ["N", 0.332, 0.4994, 0.0124], ["N", 0.5015, 0.8348, 0.0124], ["N", 0.4981, 0.3351, 0.0129], ["N", 0.6653, 0.6665, 0.0117], ["N", 0.8291, 0.0001, 0.0119], ["N", 0.668, 0.1712, 0.0133], ["N", 0.8354, 0.5036, 0.0126], ["N", 0.9991, 0.8351, 0.0119], ["N", 0.9995, 0.3352, 0.0128], ["Ga", 0.1667, 0.6669, 0.05], ["Ga", 0.3334, 0.0001, 0.0502], ["Ga", 0.1662, 0.1665, 0.0501], ["Ga", 0.3334, 0.4998, 0.0501], ["Ga", 0.5007, 0.8334, 0.0502], ["Ga", 0.4998, 0.3338, 0.0504], ["Ga", 0.6665, 0.6667, 0.0497], ["Ga", 0.8325, 0.9997, 0.0499], ["Ga", 0.6671, 0.1674, 0.0506], ["Ga", 0.834, 0.5008, 0.0502], ["Ga", 0.9999, 0.8335, 0.0499], ["Ga", 0.0, 0.3337, 0.0504], ["N", 0.0, 0.5, 0.0627], ["N", 0.1667, 0.8333, 0.0627], ["N", 0.0, 0.0, 0.0627], ["N", 0.1667, 0.3333, 0.0627], ["N", 0.3333, 0.6667, 0.0627], ["N", 0.3333, 0.1667, 0.0627], ["N", 0.5, 0.5, 0.0627], ["N", 0.6667, 0.8333, 0.0627], ["N", 0.5, 0.0, 0.0627], ["N", 0.6667, 0.3333, 0.0627], ["N", 0.8333, 0.6667, 0.0627], ["N", 0.8333, 0.1667, 0.0627], ["Ga", 0.0, 0.5, 0.1006], ["Ga", 0.1667, 0.8333, 0.1006], ["Ga", 0.0, 0.0, 0.1006], ["Ga", 0.1667, 0.3333, 0.1006], ["Ga", 0.3333, 0.6667, 0.1006], ["Ga", 0.3333, 0.1667, 0.1006], ["Ga", 0.5, 0.5, 0.1006], ["Ga", 0.6667, 0.8333, 0.1006], ["Ga", 0.5, 0.0, 0.1006], ["Ga", 0.6667, 0.3333, 0.1006], ["Ga", 0.8333, 0.6667, 0.1006], ["Ga", 0.8333, 0.1667, 0.1006], ["N", 0.1667, 0.6667, 0.113], ["N", 0.3333, 1.0, 0.113], ["N", 0.1667, 0.1667, 0.113], ["N", 0.3333, 0.5, 0.113], ["N", 0.5, 0.8333, 0.113], ["N", 0.5, 0.3333, 0.113], ["N", 0.6667, 0.6667, 0.113], ["N", 0.8333, 1.0, 0.113], ["N", 0.6667, 0.1667, 0.113], ["N", 0.8333, 0.5, 0.113], ["N", 0.0, 0.8333, 0.113], ["N", 1.0, 0.3333, 0.113], ["Ga", 0.1667, 0.6667, 0.1509], ["Ga", 0.3333, 1.0, 0.1509], ["Ga", 0.1667, 0.1667, 0.1509], ["Ga", 0.3333, 0.5, 0.1509], ["Ga", 0.5, 0.8333, 0.1509], ["Ga", 0.5, 0.3333, 0.1509], ["Ga", 0.6667, 0.6667, 0.1509], ["Ga", 0.8333, 1.0, 0.1509], ["Ga", 0.6667, 0.1667, 0.1509], ["Ga", 0.8333, 0.5, 0.1509], ["Ga", 0.0, 0.8333, 0.1509], ["Ga", 1.0, 0.3333, 0.1509], ["N", 0.0, 0.5, 0.1633], ["N", 0.1667, 0.8333, 0.1633], ["N", 0.0, 0.0, 0.1633], ["N", 0.1667, 0.3333, 0.1633], ["N", 0.3333, 0.6667, 0.1633], ["N", 0.3333, 0.1667, 0.1633], ["N", 0.5, 0.5, 0.1633], ["N", 0.6667, 0.8333, 0.1633], ["N", 0.5, 0.0, 0.1633], ["N", 0.6667, 0.3333, 0.1633], ["N", 0.8333, 0.6667, 0.1633], ["N", 0.8333, 0.1667, 0.1633], ["Ga", 0.0, 0.5, 0.2012], ["Ga", 0.1667, 0.8333, 0.2012], ["Ga", 0.0, 0.0, 0.2012], ["Ga", 0.1667, 0.3333, 0.2012], ["Ga", 0.3333, 0.6667, 0.2012], ["Ga", 0.3333, 0.1667, 0.2012], ["Ga", 0.5, 0.5, 0.2012], ["Ga", 0.6667, 0.8333, 0.2012], ["Ga", 0.5, 0.0, 0.2012], ["Ga", 0.6667, 0.3333, 0.2012], ["Ga", 0.8333, 0.6667, 0.2012], ["Ga", 0.8333, 0.1667, 0.2012], ["N", 0.1667, 0.6667, 0.2136], ["N", 0.3333, 1.0, 0.2136], ["N", 0.1667, 0.1667, 0.2136], ["N", 0.3333, 0.5, 0.2136], ["N", 0.5, 0.8333, 0.2136], ["N", 0.5, 0.3333, 0.2136], ["N", 0.6667, 0.6667, 0.2136], ["N", 0.8333, 1.0, 0.2136], ["N", 0.6667, 0.1667, 0.2136], ["N", 0.8333, 0.5, 0.2136], ["N", 0.0, 0.8333, 0.2136], ["N", 1.0, 0.3333, 0.2136], ["H", 0.3333, 1.0, 0.2334], ["H", 0.1667, 0.1667, 0.2334], ["H", 0.3333, 0.5, 0.2334], ["H", 0.5, 0.8333, 0.2334], ["H", 0.6667, 0.6667, 0.2334], ["H", 0.6667, 0.1667, 0.2334], ["H", 0.8333, 0.5, 0.2334], ["H", 0.0, 0.8333, 0.2334], ["H", 1.0, 0.3333, 0.2334], ["O", 0.3463, 0.1729, 0.5772], ["O", 0.8832, 0.4491, 0.6318], ["O", 0.1216, 0.8808, 0.8856], ["Sr", 0.1308, 0.1044, 0.6486], ["Zn", 0.3232, 0.4972, 0.9501], ["O", 0.4161, 0.5147, 0.7749], ["Zn", 0.3471, 0.0092, 0.9517], ["Zn", 0.8572, 0.9386, 0.691], ["Zn", 0.8515, 0.6991, 0.7137], ["O", 0.803, 0.2562, 0.6849], ["Zn", 0.2856, 0.0502, 0.8989], ["O", 0.8162, 0.1584, 0.5788], ["Zn", 0.5573, 0.5548, 0.7463], ["Zn", 0.8802, 0.3728, 0.8408], ["Zn", 0.7354, 0.3147, 0.655], ["O", 0.8433, 0.6654, 0.5808], ["Zn", 0.6719, 0.19, 0.9484], ["O", 0.3479, 0.9089, 0.6672], ["Zn", 0.6347, 0.708, 0.8873], ["O", 0.9448, 0.6144, 0.9159], ["O", 0.4207, 0.2561, 0.8011], ["O", 0.7951, 0.8608, 0.8705], ["Zn", 0.5441, 0.8092, 0.7026], ["Zn", 0.3982, 0.7648, 0.6519], ["O", 0.8888, 0.868, 0.7306], ["Zn", 0.2578, 0.5311, 0.6926], ["O", 0.6732, 0.5851, 0.6292], ["O", 0.0096, 0.5066, 0.5805], ["Zn", 0.1976, 0.8566, 0.6404], ["O", 0.3537, 0.9399, 0.8463], ["O", 0.3284, 0.1664, 0.9646], ["O", 0.171, 0.8953, 0.7227], ["O", 0.029, 0.0118, 0.58], ["O", 0.5575, 0.842, 0.6309], ["O", 0.0811, 0.4362, 0.6772], ["Zn", 0.8195, 0.0079, 0.9498], ["O", 0.043, 0.1067, 0.6938], ["Sr", 0.5456, 0.9885, 0.7642], ["Zn", 0.7798, 0.5063, 0.8956], ["Zn", 0.0034, 0.8409, 0.5943], ["O", 0.683, 0.2236, 0.7379], ["O", 0.217, 0.3299, 0.8591], ["O", 0.038, 0.0522, 0.8384], ["O", 0.7575, 0.0429, 0.9168], ["O", 0.4746, 0.4014, 0.7206], ["O", 0.4908, 0.9437, 0.7182], ["Zn", 0.838, 0.5019, 0.9481], ["O", 0.4076, 0.2384, 0.8836], ["Zn", 0.3027, 0.6061, 0.8952], ["O", 0.7021, 0.9676, 0.6861], ["O", 0.2073, 0.6851, 0.6326], ["Zn", 0.0185, 0.2124, 0.8451], ["Zn", 0.8063, 0.5777, 0.8346], ["Sr", 0.4987, 0.3355, 0.6131], ["O", 0.3591, 0.6511, 0.8257], ["Sr", 0.1298, 0.5833, 0.7985], ["O", 0.1846, 0.6399, 0.8649], ["Zn", 0.8392, 0.7233, 0.6443], ["O", 0.5185, 0.0198, 0.9656], ["Zn", 0.8003, 0.0285, 0.8822], ["Zn", 0.5726, 0.4392, 0.7966], ["O", 0.159, 0.3292, 0.9643], ["Sr", 0.0008, 0.8474, 0.9321], ["O", 0.4924, 0.9878, 0.5795], ["Zn", 0.9548, 0.221, 0.6761], ["Zn", 0.8453, 0.5244, 0.7747], ["O", 0.2615, 0.4417, 0.9142], ["O", 0.3417, 0.6602, 0.5811], ["O", 0.8118, 0.7548, 0.6796], ["Zn", 0.9872, 0.9046, 0.8646], ["Zn", 0.3653, 0.6343, 0.7519], ["Sr", 0.9329, 0.419, 0.7197], ["Zn", 0.1717, 0.6715, 0.9514], ["Zn", 0.1681, 0.7675, 0.7473], ["Zn", 0.3977, 0.7945, 0.8528], ["O", 0.0459, 0.3819, 0.8268], ["Zn", 0.4818, 0.6136, 0.8075], ["O", 0.0135, 0.5904, 0.7566], ["Sr", 0.584, 0.5143, 0.6771], ["O", 0.668, 0.4844, 0.7634], ["Zn", 0.6677, 0.6641, 0.5963], ["Sr", 0.6108, 0.1827, 0.8812], ["Zn", 0.3343, 0.006, 0.5922], ["O", 0.2522, 0.7154, 0.9177], ["O", 0.3115, 0.0516, 0.6272], ["Zn", 0.1884, 0.1876, 0.5901], ["Zn", 0.3078, 0.2308, 0.7746], ["O", 0.8643, 0.4831, 0.8094], ["Zn", 0.2184, 0.4937, 0.8473], ["Zn", 0.6276, 0.3581, 0.7302], ["O", 0.4993, 0.5013, 0.5799], ["O", 0.429, 0.6563, 0.6789], ["Zn", 0.5209, 0.8353, 0.5951], ["O", 0.7034, 0.9123, 0.7823], ["Zn", 0.842, 0.4974, 0.5969], ["Zn", 0.2847, 0.3488, 0.7292], ["Sr", 0.4998, 0.8609, 0.9306], ["Zn", 0.3259, 0.9231, 0.7031], ["Zn", 0.7486, 0.8559, 0.7526], ["Zn", 0.663, 0.6566, 0.9482], ["O", 0.5644, 0.7261, 0.7351], ["O", 0.6478, 0.1388, 0.6322], ["O", 0.0047, 0.505, 0.9637], ["O", 0.3148, 0.764, 0.7662], ["Zn", 0.1594, 0.8125, 0.8489], ["O", 0.1591, 0.3359, 0.5756], ["Zn", 0.7134, 0.0067, 0.6457], ["Sr", 0.298, 0.1642, 0.8412], ["O", 0.6604, 0.5925, 0.9112], ["Sr", 0.9883, 0.3314, 0.9307], ["O", 0.8301, 0.6658, 0.9633], ["O", 0.1907, 0.1773, 0.7479], ["O", 0.6504, 0.6057, 0.8179], ["O", 0.5491, 0.2932, 0.6599], ["Sr", 0.5014, 0.3312, 0.9314], ["O", 0.16, 0.1199, 0.9149], ["O", 0.4869, 0.7489, 0.8825], ["O", 0.1705, 0.8296, 0.58], ["O", 0.8331, 0.1793, 0.86], ["O", 0.9741, 0.7615, 0.838], ["O", 0.4922, 0.5007, 0.963], ["O", 0.7661, 0.432, 0.8612], ["O", 0.9185, 0.1191, 0.644], ["Zn", 0.3247, 0.4776, 0.5941], ["O", 0.7344, 0.3291, 0.9183], ["O", 0.2582, 0.3177, 0.6207], ["O", 0.6748, 0.3347, 0.5815], ["O", 0.8302, 0.1779, 0.9645], ["O", 0.227, 0.4846, 0.7286], ["O", 0.4376, 0.0529, 0.9181], ["Sr", 0.8164, 0.8711, 0.819], ["O", 0.9856, 0.0069, 0.9637], ["O", 0.175, 0.844, 0.9635], ["Zn", 0.1065, 0.6931, 0.8945], ["Zn", 0.6601, 0.1552, 0.5948], ["O", 0.7782, 0.5108, 0.7089], ["O", 0.3377, 0.6663, 0.9647], ["Zn", 0.4716, 0.0964, 0.6505], ["Zn", 0.6625, 0.1109, 0.7058], ["O", 0.6674, 0.8165, 0.5791], ["Zn", 0.0532, 0.5318, 0.6498], ["Zn", 0.2587, 0.2912, 0.893], ["Zn", 0.1628, 0.1674, 0.9507], ["O", 0.6683, 0.3488, 0.9658], ["Zn", 0.177, 0.6652, 0.5944], ["Sr", 0.9833, 0.2924, 0.6084], ["O", 0.667, 0.8259, 0.962], ["Zn", 0.0883, 0.0203, 0.7244], ["O", 0.0214, 0.8462, 0.6324]]}, "structure_after_r2scan": {"lattice_angstrom": [[9.567, 5.524, 0.0], [-9.567, 5.524, 0.0], [0.0, 0.0, 51.627]], "sites_fractional": [["Ga", 0.0019, 0.4985, 0.5443], ["Ga", 0.1676, 0.8331, 0.5431], ["Ga", 0.0033, 0.004, 0.5441], ["Ga", 0.1649, 0.3347, 0.5405], ["Ga", 0.3377, 0.666, 0.5439], ["Ga", 0.3374, 0.1703, 0.5417], ["Ga", 0.5018, 0.5003, 0.5439], ["Ga", 0.6718, 0.8333, 0.544], ["Ga", 0.5007, 0.999, 0.5429], ["Ga", 0.6676, 0.3336, 0.545], ["Ga", 0.8354, 0.6663, 0.5438], ["Ga", 0.8315, 0.1652, 0.5442], ["N", 0.1699, 0.6665, 0.5318], ["N", 0.3338, 0.9993, 0.5309], ["N", 0.1686, 0.1678, 0.5302], ["N", 0.3367, 0.5019, 0.5306], ["N", 0.5029, 0.833, 0.5315], ["N", 0.505, 0.3368, 0.5309], ["N", 0.6696, 0.6657, 0.5312], ["N", 0.8361, 0.0008, 0.5314], ["N", 0.665, 0.167, 0.5313], ["N", 0.8353, 0.4997, 0.5319], ["N", 0.0012, 0.8342, 0.5316], ["N", 0.9961, 0.3327, 0.5304], ["Ga", 0.1671, 0.6662, 0.4936], ["Ga", 0.3335, 0.9997, 0.4931], ["Ga", 0.1664, 0.1662, 0.4928], ["Ga", 0.3345, 0.5009, 0.493], ["Ga", 0.5005, 0.8332, 0.4935], ["Ga", 0.5016, 0.3345, 0.4933], ["Ga", 0.6671, 0.6665, 0.4935], ["Ga", 0.8338, 0.0003, 0.4936], ["Ga", 0.6667, 0.1673, 0.4935], ["Ga", 0.8334, 0.4997, 0.4938], ["Ga", 0.9998, 0.8336, 0.4935], ["Ga", 0.9985, 0.3332, 0.493], ["N", 0.0, 0.5, 0.4808], ["N", 0.1667, 0.8333, 0.4808], ["N", 0.0, 0.0, 0.4808], ["N", 0.1667, 0.3333, 0.4808], ["N", 0.3333, 0.6667, 0.4808], ["N", 0.3333, 0.1667, 0.4808], ["N", 0.5, 0.5, 0.4808], ["N", 0.6667, 0.8333, 0.4808], ["N", 0.5, 0.0, 0.4808], ["N", 0.6667, 0.3333, 0.4808], ["N", 0.8333, 0.6667, 0.4808], ["N", 0.8333, 0.1667, 0.4808], ["Ga", 0.0, 0.5, 0.4429], ["Ga", 0.1667, 0.8333, 0.4429], ["Ga", 0.0, 0.0, 0.4429], ["Ga", 0.1667, 0.3333, 0.4429], ["Ga", 0.3333, 0.6667, 0.4429], ["Ga", 0.3333, 0.1667, 0.4429], ["Ga", 0.5, 0.5, 0.4429], ["Ga", 0.6667, 0.8333, 0.4429], ["Ga", 0.5, 0.0, 0.4429], ["Ga", 0.6667, 0.3333, 0.4429], ["Ga", 0.8333, 0.6667, 0.4429], ["Ga", 0.8333, 0.1667, 0.4429], ["N", 0.1667, 0.6667, 0.4305], ["N", 0.3333, 1.0, 0.4305], ["N", 0.1667, 0.1667, 0.4305], ["N", 0.3333, 0.5, 0.4305], ["N", 0.5, 0.8333, 0.4305], ["N", 0.5, 0.3333, 0.4305], ["N", 0.6667, 0.6667, 0.4305], ["N", 0.8333, 1.0, 0.4305], ["N", 0.6667, 0.1667, 0.4305], ["N", 0.8333, 0.5, 0.4305], ["N", 0.0, 0.8333, 0.4305], ["N", 1.0, 0.3333, 0.4305], ["Ga", 0.1667, 0.6667, 0.3925], ["Ga", 0.3333, 1.0, 0.3925], ["Ga", 0.1667, 0.1667, 0.3925], ["Ga", 0.3333, 0.5, 0.3925], ["Ga", 0.5, 0.8333, 0.3925], ["Ga", 0.5, 0.3333, 0.3925], ["Ga", 0.6667, 0.6667, 0.3925], ["Ga", 0.8333, 1.0, 0.3925], ["Ga", 0.6667, 0.1667, 0.3925], ["Ga", 0.8333, 0.5, 0.3925], ["Ga", 0.0, 0.8333, 0.3925], ["Ga", 1.0, 0.3333, 0.3925], ["N", 0.0, 0.5, 0.3802], ["N", 0.1667, 0.8333, 0.3802], ["N", 0.0, 0.0, 0.3802], ["N", 0.1667, 0.3333, 0.3802], ["N", 0.3333, 0.6667, 0.3802], ["N", 0.3333, 0.1667, 0.3802], ["N", 0.5, 0.5, 0.3802], ["N", 0.6667, 0.8333, 0.3802], ["N", 0.5, 0.0, 0.3802], ["N", 0.6667, 0.3333, 0.3802], ["N", 0.8333, 0.6667, 0.3802], ["N", 0.8333, 0.1667, 0.3802], ["Ga", 0.0, 0.5, 0.3422], ["Ga", 0.1667, 0.8333, 0.3422], ["Ga", 0.0, 0.0, 0.3422], ["Ga", 0.1667, 0.3333, 0.3422], ["Ga", 0.3333, 0.6667, 0.3422], ["Ga", 0.3333, 0.1667, 0.3422], ["Ga", 0.5, 0.5, 0.3422], ["Ga", 0.6667, 0.8333, 0.3422], ["Ga", 0.5, 0.0, 0.3422], ["Ga", 0.6667, 0.3333, 0.3422], ["Ga", 0.8333, 0.6667, 0.3422], ["Ga", 0.8333, 0.1667, 0.3422], ["N", 0.1667, 0.6667, 0.3298], ["N", 0.3333, 1.0, 0.3298], ["N", 0.1667, 0.1667, 0.3298], ["N", 0.3333, 0.5, 0.3298], ["N", 0.5, 0.8333, 0.3298], ["N", 0.5, 0.3333, 0.3298], ["N", 0.6667, 0.6667, 0.3298], ["N", 0.8333, 1.0, 0.3298], ["N", 0.6667, 0.1667, 0.3298], ["N", 0.8333, 0.5, 0.3298], ["N", 0.0, 0.8333, 0.3298], ["N", 1.0, 0.3333, 0.3298], ["H", 0.3333, 1.0, 0.3101], ["H", 0.1667, 0.1667, 0.3101], ["H", 0.3333, 0.5, 0.3101], ["H", 0.5, 0.8333, 0.3101], ["H", 0.6667, 0.6667, 0.3101], ["H", 0.6667, 0.1667, 0.3101], ["H", 0.8333, 0.5, 0.3101], ["H", 0.0, 0.8333, 0.3101], ["H", 1.0, 0.3333, 0.3101], ["Ga", 0.9999, 0.4989, 0.0003], ["Ga", 0.1656, 0.835, 0.9999], ["Ga", 0.9947, 0.998, 0.0001], ["Ga", 0.1622, 0.3306, 0.0005], ["Ga", 0.3348, 0.6666, 0.0004], ["Ga", 0.3328, 0.1667, 0.0004], ["Ga", 0.4963, 0.4964, 0.9996], ["Ga", 0.6627, 0.8291, 0.9988], ["Ga", 0.5035, 0.0027, 0.0004], ["Ga", 0.6659, 0.3358, 0.0003], ["Ga", 0.8325, 0.6673, 0.9998], ["Ga", 0.8313, 0.1688, 0.0001], ["N", 0.1668, 0.6678, 0.0121], ["N", 0.3337, 0.9998, 0.0123], ["N", 0.1637, 0.1641, 0.0124], ["N", 0.3309, 0.4976, 0.0125], ["N", 0.5007, 0.834, 0.0122], ["N", 0.4983, 0.3329, 0.0126], ["N", 0.6638, 0.6643, 0.012], ["N", 0.8281, 0.9985, 0.0119], ["N", 0.667, 0.17, 0.0129], ["N", 0.8345, 0.5019, 0.0124], ["N", 0.9988, 0.8337, 0.0122], ["N", 0.9981, 0.3329, 0.0128], ["Ga", 0.1667, 0.6669, 0.05], ["Ga", 0.3335, 0.9999, 0.0501], ["Ga", 0.1663, 0.1663, 0.0502], ["Ga", 0.3332, 0.4996, 0.0502], ["Ga", 0.5006, 0.8336, 0.0501], ["Ga", 0.4999, 0.3335, 0.0503], ["Ga", 0.6662, 0.6665, 0.0499], ["Ga", 0.8323, 0.9997, 0.0499], ["Ga", 0.6669, 0.1673, 0.0504], ["Ga", 0.8336, 0.5004, 0.0501], ["Ga", 0.9999, 0.8333, 0.0501], ["Ga", 0.9997, 0.3333, 0.0504], ["N", 0.0, 0.5, 0.0627], ["N", 0.1667, 0.8333, 0.0627], ["N", 0.0, 0.0, 0.0627], ["N", 0.1667, 0.3333, 0.0627], ["N", 0.3333, 0.6667, 0.0627], ["N", 0.3333, 0.1667, 0.0627], ["N", 0.5, 0.5, 0.0627], ["N", 0.6667, 0.8333, 0.0627], ["N", 0.5, 0.0, 0.0627], ["N", 0.6667, 0.3333, 0.0627], ["N", 0.8333, 0.6667, 0.0627], ["N", 0.8333, 0.1667, 0.0627], ["Ga", 0.0, 0.5, 0.1006], ["Ga", 0.1667, 0.8333, 0.1006], ["Ga", 0.0, 0.0, 0.1006], ["Ga", 0.1667, 0.3333, 0.1006], ["Ga", 0.3333, 0.6667, 0.1006], ["Ga", 0.3333, 0.1667, 0.1006], ["Ga", 0.5, 0.5, 0.1006], ["Ga", 0.6667, 0.8333, 0.1006], ["Ga", 0.5, 0.0, 0.1006], ["Ga", 0.6667, 0.3333, 0.1006], ["Ga", 0.8333, 0.6667, 0.1006], ["Ga", 0.8333, 0.1667, 0.1006], ["N", 0.1667, 0.6667, 0.113], ["N", 0.3333, 1.0, 0.113], ["N", 0.1667, 0.1667, 0.113], ["N", 0.3333, 0.5, 0.113], ["N", 0.5, 0.8333, 0.113], ["N", 0.5, 0.3333, 0.113], ["N", 0.6667, 0.6667, 0.113], ["N", 0.8333, 1.0, 0.113], ["N", 0.6667, 0.1667, 0.113], ["N", 0.8333, 0.5, 0.113], ["N", 0.0, 0.8333, 0.113], ["N", 1.0, 0.3333, 0.113], ["Ga", 0.1667, 0.6667, 0.1509], ["Ga", 0.3333, 1.0, 0.1509], ["Ga", 0.1667, 0.1667, 0.1509], ["Ga", 0.3333, 0.5, 0.1509], ["Ga", 0.5, 0.8333, 0.1509], ["Ga", 0.5, 0.3333, 0.1509], ["Ga", 0.6667, 0.6667, 0.1509], ["Ga", 0.8333, 1.0, 0.1509], ["Ga", 0.6667, 0.1667, 0.1509], ["Ga", 0.8333, 0.5, 0.1509], ["Ga", 0.0, 0.8333, 0.1509], ["Ga", 1.0, 0.3333, 0.1509], ["N", 0.0, 0.5, 0.1633], ["N", 0.1667, 0.8333, 0.1633], ["N", 0.0, 0.0, 0.1633], ["N", 0.1667, 0.3333, 0.1633], ["N", 0.3333, 0.6667, 0.1633], ["N", 0.3333, 0.1667, 0.1633], ["N", 0.5, 0.5, 0.1633], ["N", 0.6667, 0.8333, 0.1633], ["N", 0.5, 0.0, 0.1633], ["N", 0.6667, 0.3333, 0.1633], ["N", 0.8333, 0.6667, 0.1633], ["N", 0.8333, 0.1667, 0.1633], ["Ga", 0.0, 0.5, 0.2012], ["Ga", 0.1667, 0.8333, 0.2012], ["Ga", 0.0, 0.0, 0.2012], ["Ga", 0.1667, 0.3333, 0.2012], ["Ga", 0.3333, 0.6667, 0.2012], ["Ga", 0.3333, 0.1667, 0.2012], ["Ga", 0.5, 0.5, 0.2012], ["Ga", 0.6667, 0.8333, 0.2012], ["Ga", 0.5, 0.0, 0.2012], ["Ga", 0.6667, 0.3333, 0.2012], ["Ga", 0.8333, 0.6667, 0.2012], ["Ga", 0.8333, 0.1667, 0.2012], ["N", 0.1667, 0.6667, 0.2136], ["N", 0.3333, 1.0, 0.2136], ["N", 0.1667, 0.1667, 0.2136], ["N", 0.3333, 0.5, 0.2136], ["N", 0.5, 0.8333, 0.2136], ["N", 0.5, 0.3333, 0.2136], ["N", 0.6667, 0.6667, 0.2136], ["N", 0.8333, 1.0, 0.2136], ["N", 0.6667, 0.1667, 0.2136], ["N", 0.8333, 0.5, 0.2136], ["N", 0.0, 0.8333, 0.2136], ["N", 1.0, 0.3333, 0.2136], ["H", 0.3333, 1.0, 0.2334], ["H", 0.1667, 0.1667, 0.2334], ["H", 0.3333, 0.5, 0.2334], ["H", 0.5, 0.8333, 0.2334], ["H", 0.6667, 0.6667, 0.2334], ["H", 0.6667, 0.1667, 0.2334], ["H", 0.8333, 0.5, 0.2334], ["H", 0.0, 0.8333, 0.2334], ["H", 1.0, 0.3333, 0.2334], ["O", 0.3456, 0.1758, 0.5772], ["O", 0.879, 0.4535, 0.6314], ["O", 0.111, 0.8687, 0.8834], ["Sr", 0.1289, 0.1104, 0.6489], ["Zn", 0.32, 0.4902, 0.9506], ["O", 0.3877, 0.5171, 0.7732], ["Zn", 0.3406, 0.0024, 0.9508], ["Zn", 0.8586, 0.9533, 0.6916], ["Zn", 0.8513, 0.7163, 0.7141], ["O", 0.8009, 0.2653, 0.685], ["Zn", 0.2676, 0.0405, 0.8981], ["O", 0.8151, 0.1615, 0.579], ["Zn", 0.5447, 0.5613, 0.747], ["Zn", 0.8575, 0.3909, 0.8369], ["Zn", 0.7324, 0.321, 0.6548], ["O", 0.8421, 0.6677, 0.5807], ["Zn", 0.6702, 0.1851, 0.9472], ["O", 0.3413, 0.9143, 0.6677], ["Zn", 0.6297, 0.6801, 0.8876], ["O", 0.9364, 0.5985, 0.9164], ["O", 0.404, 0.3339, 0.8076], ["O", 0.7911, 0.827, 0.8708], ["Zn", 0.5396, 0.8168, 0.7029], ["Zn", 0.3958, 0.7736, 0.6517], ["O", 0.8841, 0.885, 0.7309], ["Zn", 0.2536, 0.5428, 0.6917], ["O", 0.6713, 0.5911, 0.6296], ["O", 0.0094, 0.5086, 0.5804], ["Zn", 0.1956, 0.8634, 0.6402], ["O", 0.3784, 0.9268, 0.8483], ["O", 0.3262, 0.1614, 0.9644], ["O", 0.1585, 0.9013, 0.7229], ["O", 0.0282, 0.0142, 0.5798], ["O", 0.5562, 0.8499, 0.631], ["O", 0.0761, 0.4466, 0.6767], ["Zn", 0.8175, 0.9999, 0.9502], ["O", 0.0453, 0.1231, 0.6947], ["Sr", 0.5356, 0.0061, 0.7632], ["Zn", 0.7713, 0.4799, 0.8966], ["Zn", 0.0024, 0.8433, 0.5942], ["O", 0.6734, 0.2341, 0.7367], ["O", 0.1597, 0.3023, 0.8617], ["O", 0.0043, 0.0323, 0.8354], ["O", 0.7554, 0.0239, 0.9168], ["O", 0.4681, 0.4149, 0.7191], ["O", 0.4831, 0.9508, 0.7178], ["Zn", 0.8405, 0.5064, 0.9497], ["O", 0.3797, 0.2248, 0.8813], ["Zn", 0.2963, 0.597, 0.8964], ["O", 0.6987, 0.9756, 0.6867], ["O", 0.2067, 0.6929, 0.6323], ["Zn", 0.9728, 0.1903, 0.845], ["Zn", 0.8026, 0.6006, 0.8352], ["Sr", 0.4981, 0.3387, 0.6133], ["O", 0.3391, 0.6176, 0.8266], ["Sr", 0.1352, 0.6106, 0.8009], ["O", 0.1813, 0.6276, 0.8668], ["Zn", 0.8372, 0.732, 0.6444], ["O", 0.5147, 0.0179, 0.9647], ["Zn", 0.7811, 0.989, 0.8829], ["Zn", 0.6022, 0.4383, 0.8015], ["O", 0.1552, 0.3229, 0.9646], ["Sr", 0.9921, 0.8407, 0.9313], ["O", 0.4914, 0.9904, 0.5796], ["Zn", 0.9539, 0.2324, 0.676], ["Zn", 0.8306, 0.5316, 0.7715], ["O", 0.2534, 0.4317, 0.9149], ["O", 0.3413, 0.6619, 0.5812], ["O", 0.8132, 0.7683, 0.6798], ["Zn", 0.9765, 0.8771, 0.8578], ["Zn", 0.3534, 0.6468, 0.7511], ["Sr", 0.9289, 0.4266, 0.7199], ["Zn", 0.1711, 0.6686, 0.9518], ["Zn", 0.1546, 0.7748, 0.7478], ["Zn", 0.3992, 0.7661, 0.8536], ["O", 0.0097, 0.3756, 0.8266], ["Zn", 0.4552, 0.5593, 0.81], ["O", 0.0085, 0.5968, 0.7596], ["Sr", 0.5823, 0.5264, 0.6767], ["O", 0.6458, 0.4833, 0.7638], ["Zn", 0.6669, 0.6664, 0.5962], ["Sr", 0.579, 0.1475, 0.8776], ["Zn", 0.3336, 0.0092, 0.5922], ["O", 0.2493, 0.7123, 0.9179], ["O", 0.3112, 0.0579, 0.6272], ["Zn", 0.1877, 0.1893, 0.5903], ["Zn", 0.3081, 0.3097, 0.7763], ["O", 0.7869, 0.456, 0.8068], ["Zn", 0.1838, 0.4723, 0.848], ["Zn", 0.6167, 0.3681, 0.7293], ["O", 0.4986, 0.5033, 0.5799], ["O", 0.4273, 0.6655, 0.6787], ["Zn", 0.5205, 0.8386, 0.595], ["O", 0.697, 0.9446, 0.7801], ["Zn", 0.8413, 0.5003, 0.5963], ["Zn", 0.2747, 0.3565, 0.7268], ["Sr", 0.4979, 0.8543, 0.9308], ["Zn", 0.3156, 0.9287, 0.7036], ["Zn", 0.7418, 0.8745, 0.7524], ["Zn", 0.657, 0.6473, 0.9488], ["O", 0.5555, 0.7339, 0.736], ["O", 0.6435, 0.1446, 0.6326], ["O", 0.0042, 0.5014, 0.964], ["O", 0.3041, 0.7753, 0.7667], ["Zn", 0.1826, 0.8143, 0.8511], ["O", 0.1584, 0.3371, 0.5756], ["Zn", 0.7108, 0.014, 0.6461], ["Sr", 0.2595, 0.1719, 0.8402], ["O", 0.6516, 0.5696, 0.9128], ["Sr", 0.9869, 0.3277, 0.9314], ["O", 0.8288, 0.6664, 0.9638], ["O", 0.1976, 0.1983, 0.7495], ["O", 0.6527, 0.6271, 0.8193], ["O", 0.5468, 0.2999, 0.6606], ["Sr", 0.4956, 0.3204, 0.9304], ["O", 0.1442, 0.105, 0.9156], ["O", 0.4868, 0.7294, 0.8837], ["O", 0.1698, 0.8324, 0.58], ["O", 0.7748, 0.0985, 0.8547], ["O", 0.0033, 0.7399, 0.8344], ["O", 0.4875, 0.4918, 0.9634], ["O", 0.7558, 0.4387, 0.8601], ["O", 0.9162, 0.125, 0.6445], ["Zn", 0.3236, 0.4789, 0.594], ["O", 0.7152, 0.2984, 0.9149], ["O", 0.2563, 0.3199, 0.6208], ["O", 0.6733, 0.3366, 0.5814], ["O", 0.826, 0.1709, 0.9641], ["O", 0.2168, 0.4951, 0.7275], ["O", 0.4208, 0.042, 0.9165], ["Sr", 0.7538, 0.8952, 0.8224], ["O", 0.9828, 0.9995, 0.9641], ["O", 0.1695, 0.8388, 0.9634], ["Zn", 0.0989, 0.6841, 0.8953], ["Zn", 0.6585, 0.1577, 0.5951], ["O", 0.7809, 0.5274, 0.7112], ["O", 0.3362, 0.6614, 0.9647], ["Zn", 0.4674, 0.1023, 0.6513], ["Zn", 0.6563, 0.1184, 0.7053], ["O", 0.6668, 0.8192, 0.5792], ["Zn", 0.0492, 0.5418, 0.649], ["Zn", 0.2358, 0.2763, 0.8938], ["Zn", 0.1587, 0.1601, 0.9512], ["O", 0.6721, 0.3476, 0.9647], ["Zn", 0.1772, 0.6684, 0.594], ["Sr", 0.9834, 0.2965, 0.6083], ["O", 0.6625, 0.8185, 0.9623], ["Zn", 0.0859, 0.039, 0.727], ["O", 0.0195, 0.853, 0.6324]]}, "definitions": "The barrier for holes is the channel's valence edge less the insulator's, and that for electrons is the insulator's conduction edge less the channel's. By our own rule, the glass's valence edge passes over one filled level for every 20 anions, which in oxides usually puts it 0.2 to 0.7 eV under the highest, and with nitrogen can put it further. Its conduction edge passes over up to as many empty levels that are spread over fewer than ten atoms.", "run_times": ["r²SCAN and HSE06 on the channel's crystal (4 atoms): 11 s on 16 vCPUs (Intel Xeon).", "melt, quench and vibrations of the glass with PET-MAD, 6 runs (130 atoms): 2,488 to 2,893 s each on 4 vCPUs (AMD EPYC).", "r²SCAN relaxation of the glass in the DFT code, 6 runs (130 atoms): 944 to 1,927 s each on 16 vCPUs (Intel Xeon).", "levels of the glass in the DFT code, once with HSE06 and twice with dielectric-dependent PBE0, 6 runs (130 atoms): 876 to 1,721 s each on 16 vCPUs (Intel Xeon).", "melt and quench of the insulator on the channel with PET-MAD, 10 runs (317 atoms): 658 to 2,556 s each on 16 vCPUs (AMD EPYC, Intel Xeon).", "r²SCAN relaxation of the stack in the DFT code, 10 runs (407 atoms): 626 to 1,497 s each on 16 vCPUs (Intel Xeon)."]}